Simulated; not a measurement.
{"series": "Core levels of the products of the adsorption of InCl3 on Ru(0001)", "what_changes": "how the surface is ended", "about": "These values are gathered from the members' own records, and the series may have further members that aren't given here. A pair of members is compared in the methods that have both. The methods disagree on it if two put it in opposite orders, each by more than any stated margin, and it's otherwise too close to tell if one is within that margin. Signs are counted likewise. A percentage is null where the mean size is within the margin. Agreement between methods doesn't show that they're right.", "quantities": [{"quantity": "In 3d5/2 binding energy from the Fermi level, in eV", "methods_and_checks": ["Plane-wave PAW DFT in VASP 6.6.1, as the difference of total energies with and without a core hole, corrected on a surface for the hole's periodic images. Each functional takes the same structure, which r²SCAN+rVV10 in our DFT code relaxed, mostly from a learned potential's proposal. Each element's binding energies are tied to one measured line, so the functionals' agreement on their size shows little, and it's their changes between members that test them. The runs have a frozen core, and on our test molecules r²SCAN's 2p shifts of Al, Si, P and S were on average 6 to 7% larger than all-electron PySCF's, by up to 0.6 eV, and some metals' were off by as large a share or more. A small shift whose initial- and final-state parts nearly cancel can be off by a larger one. A member with unlike atoms of an element gives the sort that its note names. Unless the quantity names an element, that atom can be of another element from one member to the next, as the one that binds comes first. Outside metals each face has its own zero, its vacuum level, so a change of binding energy between faces includes that of their potentials, and spectra wouldn't show it as it stands. Members can differ in their site and coverage, and their own records have the known errors."], "members": [{"member": "bare Ru(0001)", "note": "3d5/2 of In in ClIn, bonded to Cl, and to 3 Ru of the surface; its sort is unchecked against measurements", "r²SCAN": 443.91, "RPBE": 443.95, "PBEsol": 443.95}, {"member": "Ru(0001), with a quarter layer of O in hcp hollows (2×2)", "note": "3d5/2 of In, bonded to 3 Ru of the surface; its sort is unchecked against measurements", "r²SCAN": 443.95, "RPBE": 443.94, "PBEsol": 443.92}], "agreement": {"margin": 0.1, "all methods": {"on_each_member's_sign": {"agree": 2, "disagree": 0}, "on_each_pair's_order": {"agree": 0, "disagree": 0, "too_close_to_tell": 1}}, "RPBE against r²SCAN": {"on_each_member's_sign": {"agree": 2, "disagree": 0}, "on_each_pair's_order": {"agree": 0, "disagree": 0, "too_close_to_tell": 1}, "mean_difference": 0.015, "mean_absolute_difference_as_percent_of_the_mean_size": 0.0, "mean_absolute_difference_in_changes_between_members_as_percent_of_their_mean_size": null}, "PBEsol against r²SCAN": {"on_each_member's_sign": {"agree": 2, "disagree": 0}, "on_each_pair's_order": {"agree": 0, "disagree": 0, "too_close_to_tell": 1}, "mean_difference": 0.005, "mean_absolute_difference_as_percent_of_the_mean_size": 0.0, "mean_absolute_difference_in_changes_between_members_as_percent_of_their_mean_size": null}}}, {"quantity": "shift from free InCl3's In bonded to 3 Cl, in eV", "methods_and_checks": ["Plane-wave PAW DFT in VASP 6.6.1, as the difference of total energies with and without a core hole, corrected on a surface for the hole's periodic images. Each functional takes the same structure, which r²SCAN+rVV10 in our DFT code relaxed, mostly from a learned potential's proposal. Each element's binding energies are tied to one measured line, so the functionals' agreement on their size shows little, and it's their changes between members that test them. The runs have a frozen core, and on our test molecules r²SCAN's 2p shifts of Al, Si, P and S were on average 6 to 7% larger than all-electron PySCF's, by up to 0.6 eV, and some metals' were off by as large a share or more. A small shift whose initial- and final-state parts nearly cancel can be off by a larger one. A member with unlike atoms of an element gives the sort that its note names. Unless the quantity names an element, that atom can be of another element from one member to the next, as the one that binds comes first. Outside metals each face has its own zero, its vacuum level, so a change of binding energy between faces includes that of their potentials, and spectra wouldn't show it as it stands. Members can differ in their site and coverage, and their own records have the known errors."], "members": [{"member": "bare Ru(0001)", "note": "3d5/2 of In in ClIn, bonded to Cl, and to 3 Ru of the surface; counted from free InCl3's In bonded to 3 Cl; its sort is unchecked against measurements", "r²SCAN": -4.33, "RPBE": -4.24, "PBEsol": -4.03}, {"member": "Ru(0001), with a quarter layer of O in hcp hollows (2×2)", "note": "3d5/2 of In, bonded to 3 Ru of the surface; counted from free InCl3's In bonded to 3 Cl; its sort is unchecked against measurements", "r²SCAN": -4.14, "RPBE": -4.09, "PBEsol": -3.94}], "agreement": {"margin": 0.1, "all methods": {"on_each_member's_sign": {"agree": 2, "disagree": 0}, "on_each_pair's_order": {"agree": 0, "disagree": 0, "too_close_to_tell": 1}}, "RPBE against r²SCAN": {"on_each_member's_sign": {"agree": 2, "disagree": 0}, "on_each_pair's_order": {"agree": 1, "disagree": 0}, "mean_difference": 0.07, "mean_absolute_difference_as_percent_of_the_mean_size": 1.7, "mean_absolute_difference_in_changes_between_members_as_percent_of_their_mean_size": 21.1}, "PBEsol against r²SCAN": {"on_each_member's_sign": {"agree": 2, "disagree": 0}, "on_each_pair's_order": {"agree": 0, "disagree": 0, "too_close_to_tell": 1}, "mean_difference": 0.25, "mean_absolute_difference_as_percent_of_the_mean_size": 5.9, "mean_absolute_difference_in_changes_between_members_as_percent_of_their_mean_size": 52.6}}}, {"quantity": "Cl 2p3/2 binding energy from the Fermi level, in eV", "methods_and_checks": ["Plane-wave PAW DFT in VASP 6.6.1, as the difference of total energies with and without a core hole, corrected on a surface for the hole's periodic images. Each functional takes the same structure, which r²SCAN+rVV10 in our DFT code relaxed, mostly from a learned potential's proposal. Each element's binding energies are tied to one measured line, so the functionals' agreement on their size shows little, and it's their changes between members that test them. The runs have a frozen core, and on our test molecules r²SCAN's 2p shifts of Al, Si, P and S were on average 6 to 7% larger than all-electron PySCF's, by up to 0.6 eV, and some metals' were off by as large a share or more. A small shift whose initial- and final-state parts nearly cancel can be off by a larger one. A member with unlike atoms of an element gives the sort that its note names. Unless the quantity names an element, that atom can be of another element from one member to the next, as the one that binds comes first. Outside metals each face has its own zero, its vacuum level, so a change of binding energy between faces includes that of their potentials, and spectra wouldn't show it as it stands. Members can differ in their site and coverage, and their own records have the known errors."], "members": [{"member": "bare Ru(0001)", "note": "2p3/2 of Cl, bonded to 3 Ru of the surface; its sort is unchecked against measurements", "r²SCAN": 198.84, "RPBE": 198.92, "PBEsol": 198.97}, {"member": "Ru(0001), with a quarter layer of O in hcp hollows (2×2)", "note": "2p3/2 of Cl, bonded to Ru of the surface; its sort is unchecked against measurements", "r²SCAN": 197.25, "RPBE": 197.37, "PBEsol": 197.42}], "agreement": {"margin": 0.1, "all methods": {"on_each_member's_sign": {"agree": 2, "disagree": 0}, "on_each_pair's_order": {"agree": 1, "disagree": 0}}, "RPBE against r²SCAN": {"on_each_member's_sign": {"agree": 2, "disagree": 0}, "on_each_pair's_order": {"agree": 1, "disagree": 0}, "mean_difference": 0.1, "mean_absolute_difference_as_percent_of_the_mean_size": 0.1, "mean_absolute_difference_in_changes_between_members_as_percent_of_their_mean_size": 2.5}, "PBEsol against r²SCAN": {"on_each_member's_sign": {"agree": 2, "disagree": 0}, "on_each_pair's_order": {"agree": 1, "disagree": 0}, "mean_difference": 0.15, "mean_absolute_difference_as_percent_of_the_mean_size": 0.1, "mean_absolute_difference_in_changes_between_members_as_percent_of_their_mean_size": 2.5}}}, {"quantity": "shift from free InCl3's Cl bonded to In, in eV", "methods_and_checks": ["Plane-wave PAW DFT in VASP 6.6.1, as the difference of total energies with and without a core hole, corrected on a surface for the hole's periodic images. Each functional takes the same structure, which r²SCAN+rVV10 in our DFT code relaxed, mostly from a learned potential's proposal. Each element's binding energies are tied to one measured line, so the functionals' agreement on their size shows little, and it's their changes between members that test them. The runs have a frozen core, and on our test molecules r²SCAN's 2p shifts of Al, Si, P and S were on average 6 to 7% larger than all-electron PySCF's, by up to 0.6 eV, and some metals' were off by as large a share or more. A small shift whose initial- and final-state parts nearly cancel can be off by a larger one. A member with unlike atoms of an element gives the sort that its note names. Unless the quantity names an element, that atom can be of another element from one member to the next, as the one that binds comes first. Outside metals each face has its own zero, its vacuum level, so a change of binding energy between faces includes that of their potentials, and spectra wouldn't show it as it stands. Members can differ in their site and coverage, and their own records have the known errors."], "members": [{"member": "bare Ru(0001)", "note": "2p3/2 of Cl, bonded to 3 Ru of the surface; counted from free InCl3's Cl bonded to In; its sort is unchecked against measurements", "r²SCAN": -2.04, "RPBE": -2.05, "PBEsol": -1.82}, {"member": "Ru(0001), with a quarter layer of O in hcp hollows (2×2)", "note": "2p3/2 of Cl, bonded to Ru of the surface; counted from free InCl3's Cl bonded to In; its sort is unchecked against measurements", "r²SCAN": -3.46, "RPBE": -3.44, "PBEsol": -3.24}], "agreement": {"margin": 0.1, "all methods": {"on_each_member's_sign": {"agree": 2, "disagree": 0}, "on_each_pair's_order": {"agree": 1, "disagree": 0}}, "RPBE against r²SCAN": {"on_each_member's_sign": {"agree": 2, "disagree": 0}, "on_each_pair's_order": {"agree": 1, "disagree": 0}, "mean_difference": 0.005, "mean_absolute_difference_as_percent_of_the_mean_size": 0.5, "mean_absolute_difference_in_changes_between_members_as_percent_of_their_mean_size": 2.1}, "PBEsol against r²SCAN": {"on_each_member's_sign": {"agree": 2, "disagree": 0}, "on_each_pair's_order": {"agree": 1, "disagree": 0}, "mean_difference": 0.22, "mean_absolute_difference_as_percent_of_the_mean_size": 8.0, "mean_absolute_difference_in_changes_between_members_as_percent_of_their_mean_size": 0.0}}}, {"quantity": "shift from the substrate's own line, of a surface atom that the species has changed, in eV", "methods_and_checks": ["Plane-wave PAW DFT in VASP 6.6.1, as the difference of total energies with and without a core hole, corrected on a surface for the hole's periodic images. Each functional takes the same structure, which r²SCAN+rVV10 in our DFT code relaxed, mostly from a learned potential's proposal. Each element's binding energies are tied to one measured line, so the functionals' agreement on their size shows little, and it's their changes between members that test them. The runs have a frozen core, and on our test molecules r²SCAN's 2p shifts of Al, Si, P and S were on average 6 to 7% larger than all-electron PySCF's, by up to 0.6 eV, and some metals' were off by as large a share or more. A small shift whose initial- and final-state parts nearly cancel can be off by a larger one. A member with unlike atoms of an element gives the sort that its note names. Unless the quantity names an element, that atom can be of another element from one member to the next, as the one that binds comes first. Outside metals each face has its own zero, its vacuum level, so a change of binding energy between faces includes that of their potentials, and spectra wouldn't show it as it stands. Members can differ in their site and coverage, and their own records have the known errors."], "members": [{"member": "bare Ru(0001)", "note": "3d5/2 of surface Ru bonded to 9 Ru, and to Cl of the species; its sort is unchecked against measurements", "r²SCAN": -0.27, "RPBE": -0.25, "PBEsol": -0.23}, {"member": "Ru(0001), with a quarter layer of O in hcp hollows (2×2)", "note": "3d5/2 of surface Ru bonded to 9 Ru, and to Cl of the species; its sort is unchecked against measurements", "r²SCAN": -0.25, "RPBE": -0.22, "PBEsol": -0.2}], "agreement": {"margin": 0.1, "all methods": {"on_each_member's_sign": {"agree": 2, "disagree": 0}, "on_each_pair's_order": {"agree": 0, "disagree": 0, "too_close_to_tell": 1}}, "RPBE against r²SCAN": {"on_each_member's_sign": {"agree": 2, "disagree": 0}, "on_each_pair's_order": {"agree": 0, "disagree": 0, "too_close_to_tell": 1}, "mean_difference": 0.025, "mean_absolute_difference_as_percent_of_the_mean_size": 9.6, "mean_absolute_difference_in_changes_between_members_as_percent_of_their_mean_size": null}, "PBEsol against r²SCAN": {"on_each_member's_sign": {"agree": 2, "disagree": 0}, "on_each_pair's_order": {"agree": 0, "disagree": 0, "too_close_to_tell": 1}, "mean_difference": 0.045, "mean_absolute_difference_as_percent_of_the_mean_size": 17.3, "mean_absolute_difference_in_changes_between_members_as_percent_of_their_mean_size": null}}}]}